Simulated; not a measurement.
{"formula": "RbAg2SbS4", "space_group": "P3_221", "property": "each d shell's own U and V, and the gap and moments with them", "method": {"name": "linear response for U and V in r²SCAN, starting from the crystal as relaxed in r²SCAN+rVV10", "program": "dft", "settings": {"element": "Ag"}, "run_in": "r²SCAN+U+V", "as_run": ["Linear response in the DFT code, in r²SCAN, gives this crystal no U. Ag has a full d shell, with every orbital at least 97% filled, and a full shell barely responds to a shift of its levels, so that a U from it would mean nothing."], "in_general": "U, the repulsion within a d shell, and V, that with the ligands' p shells, come from their occupations' response to shifted levels, self-consistently in r²SCAN, on the ground state's structure and magnetic order. A U belongs to its functional and orbitals, here the 2+ ions'. Gaps missed measured ones by 0.4 eV on average in chlorides, bromides and chalcogenides, and 1 in oxides. MnF₂'s is over 3 eV too narrow. The DFT code calculates the states, their responses and each U and V. Our own scripts take means, gaps and orbitals' shares from its outputs, and the middle of any V that it gives only as a range."}, "values": {"mean_U_by_linear_response_in_r²SCAN_in_eV": null, "mean_V_to_the_ligands_by_linear_response_in_r²SCAN_in_eV": null, "band_gap_by_r²SCAN+U+V_in_eV": null, "band_gap_by_r²SCAN+U_with_its_own_U_and_no_V_in_eV": null, "largest_moment_of_an_atom_by_r²SCAN+U+V_in_μB": null}, "structure": {"cell": {"a": 6.617, "c": 16.616}, "sites": [["Rb", "3a", 0.4462, 0, "2/3"], ["Ag", "6c", 0.0952, 0.3912, 0.5719], ["Sb", "3b", 0.2795, 0, "1/6"], ["S", "6c", 0.0189, 0.4969, 0.948], ["S", "6c", 0.0948, 0.7605, 0.5071]], "relaxed_in": "r²SCAN+rVV10", "starting_structure": "a measured one from the Crystallography Open Database"}, "notes_on_the_results": {"notes": ["Linear response in the DFT code, in r²SCAN, gives this crystal no U. Ag has a full d shell, with every orbital at least 97% filled, and a full shell barely responds to a shift of its levels, so that a U from it would mean nothing."]}, "run_times": {"this_calculation": ["r²SCAN+U+V ground state (24 atoms, 4 k-points): 12 s on 32 vCPUs (AMD EPYC)."]}}